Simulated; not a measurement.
{"formula": "Ba2FeSbSe5", "space_group": "Pnma", "property": "electric field gradients and quadrupole couplings", "method": {"name": "r²SCAN+rVV10", "program": "dft", "known_error": "In our tests on 74 crystals, none a known magnet or with a U, 83 quadrupole couplings lay typically 10% from the measured ones, but small ones can be far off, and in four salts with nearly degenerate d orbitals Fe's Mössbauer splittings were mostly 1.6 to 3 times too large."}, "notes": ["The gradients are for atoms at rest. Vzz is the tensor's principal value of largest size. A coupling is the size of eQVzz/h, for the isotope's tabulated quadrupole moment Q (Stone, IAEA, INDC(NDS)-0833, 2021). A site's number counts its element's sites in the structure's order.", "Spin–orbit coupling is left out, which can move the gradients at and beside Sb. In our tests it moved some heavy elements' by next to nothing, and Bi's in Bi₂Se₃ by over half.", "The gradients are those of the magnetic state, whose order, uneven filling of the orbitals or slight distortion can give a site a gradient or an asymmetry that the structure's symmetry forbids. Where it makes a site's atoms differ, the largest is given. An NQR line leaves out the hyperfine field of that order, which would split it.", "The remaining notes are on the crystal's structure and ground state.", "Without a U, the gap in r²SCAN+rVV10 of a compound with moments on an open d shell can be several times too narrow.", "r²SCAN+rVV10 can choose the wrong magnetic order, or give one to a crystal that really has none."], "values": {"sites": {"Ba": {"Vzz_1e21_V_per_m2": -1.84, "asymmetry": 0.71, "isotope": "137Ba", "quadrupole_coupling_size_MHz": 10.5, "highest_NQR_line_MHz": 5.66}, "Fe": {"Vzz_1e21_V_per_m2": -2.93, "asymmetry": 0.77}, "Sb": {"Vzz_1e21_V_per_m2": -17.6, "asymmetry": 0.29, "Vzz_axis": "at 32° to its shortest bond (to Se)", "isotope": "121Sb", "quadrupole_coupling_size_MHz": 231, "highest_NQR_line_MHz": 68.3}, "Se1": {"Vzz_1e21_V_per_m2": 3.85, "asymmetry": 0.54}, "Se2": {"Vzz_1e21_V_per_m2": 6.98, "asymmetry": 0.06}, "Se3": {"Vzz_1e21_V_per_m2": 29.1, "asymmetry": 0.0}, "Se4": {"Vzz_1e21_V_per_m2": 22.8, "asymmetry": 0.77}}}, "structure": {"cell": {"a": 12.644, "b": 9.13, "c": 9.201}, "sites": [["Ba", "8d", 0.1754, 0.0078, 0.121], ["Fe", "4c", 0.4023, 0.25, 0.3317], ["Sb", "4c", 0.4726, 0.25, 0.9853], ["Se", "4c", 0.0066, 0.25, 0.9598], ["Se", "4c", 0.2208, 0.25, 0.3895], ["Se", "4c", 0.2828, 0.25, 0.8808], ["Se", "8d", 0.0582, 0.5404, 0.6828]], "relaxed_in": "r²SCAN+rVV10", "starting_structure": "a calculated one from the Materials Cloud three-dimensional crystals database, as copied in the data set Massive Atomic Diversity"}, "ground_state": {"method": "r²SCAN+rVV10", "program": "dft", "energy_above_hull_meV_per_atom": 0, "magnetic_order": "antiferromagnetic"}, "notes_on_the_results": {"notes": ["By Löwdin's projections, Sb's p orbital along the axis of Vzz holds 0.93 electrons, and the two across it 0.78 each on average. These counts move charge from anions to cations, so they compare only between sites with like neighbours, and to about 0.03 electron. In our tests an imbalance of under 0.2 electron followed the gradient poorly."]}, "run_times": {"this_property": ["r²SCAN+rVV10 single point with electric field gradients (72 atoms, 16 k-points, spin-polarised): 13 min on 16 vCPUs (AMD EPYC).", "r²SCAN+rVV10 single point (72 atoms, 16 k-points, spin-polarised): 30 min on 16 vCPUs (AMD EPYC).", "Together these used 11 vCPU-hours."]}}